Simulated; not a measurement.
{"formula": "Ga2VMoO6", "space_group": "C2/c", "property": "relaxed structure and formation energy", "method": {"name": "r²SCAN+U (U = 1 eV on V and 2.7 eV on Mo)", "program": "our DFT code", "known_error": "On oxides and halides with a U in our tests, it missed measured formation enthalpies by 0.03 eV per atom and volumes by 1% on average. Its competing phases and elements may have used any of our builds. Put on one zero, their energies agreed within 0.13 meV per atom in nine of ten, but about one magnetic run in fifty ended in another state."}, "notes": ["A learned potential took the relaxation's first steps, and DFT finished it. No distortion of lower symmetry was looked for, except any that an order of spins or orbitals brings, so the crystal may be unstable against one.", "The hull is built from a list of measured and predicted phases of these elements, in the same method. Most of those were relaxed by a learned potential and then loosely by DFT, which in a few left the potential's cell as it was.", "The energies of the metals with a U, and of O₂, F₂ and Cl₂, each have a shift that is fitted to measured formation enthalpies.", "A label such as O1 counts that element's sites, in the structure's order.", "Our list of phases has no other structure of this formula, so none was compared.", "In r²SCAN+U, our DFT code puts Mo₂O₃, of which our lists have no measured sample, 0.2 eV per Mo below a mixture of Mo and MoO₂, with the metal at its fitted energy. VASP, whose U acts on other orbitals, puts it 0.1 eV above. So the energy of a reaction in which trivalent Mo changes its valence is unsure by a few tenths of an eV per Mo, which can bear on the energy above the hull. The U also works against Mo–Mo bonds, and removes the pairs of MoO₂'s measured structure.", "Its gap is called direct or indirect in the zone of the magnetic cell, which is twice as large as the crystal's primitive cell and folds its bands.", "The gap in r²SCAN+U may be too narrow, but a U on Mo or W can also open a gap in a crystal that is really a metal.", "r²SCAN+U can choose the wrong magnetic order, or give one to a crystal that really has none."], "caution": "Some of these results are doubtful; see the notes after them.", "values": {"formation_energy_eV_per_atom": -2.116, "energy_above_hull_meV_per_atom": 92, "band_gap_eV": 1.78, "gap_is_direct": false, "least_direct_gap_eV": 1.82, "density_g_per_cm3": 5.14, "volume_Å3_per_atom": 12.35, "magnetic_order": "antiferromagnetic", "kind_of_order_is_decided_in_this_method": false, "net_moment_μB_per_formula_unit": 0.0, "dimensions_of_bonding": 3, "is_polar": false, "nearest_neighbours_Å": {"Ga–O": 1.81, "V–O": 1.92, "Mo–O": 2.13}, "neighbours": {"Ga": "4 O (1 at 1.81, 1 at 1.84 and 2 at 1.85 Å) [GaO₄, with angles of 92 to 124°]", "V": "6 O (2 at 1.92, 2 at 2.13 and 2 at 2.15 Å) [VO₆ octahedron, uneven bonds, angles 80 to 101°]", "Mo": "6 O (2 at 2.13 and 4 at 2.14 Å)", "O1": "1 Ga at 1.84 Å, 1 V at 1.92 Å and 1 Mo at 2.14 Å", "O2": "1 Ga at 1.85 Å, 2 V at 2.13 and 2.15 Å and 1 Mo at 2.14 Å", "O3": "2 Ga at 1.81 and 1.85 Å (120° apart) and 1 Mo at 2.13 Å"}, "shortest_distances_of_other_pairs_Å": {"Ga–Mo": 2.95, "V–Mo": 3.14, "Ga–Ga": 3.17, "V–V": 3.28, "Ga–V": 3.46}, "lowest_mixture_of_other_formulas": [{"formula": "GaMoO3", "space_group": "C2/m", "share_of_atoms": 0.5, "formation_energy_eV_per_atom": -2.059, "structure_is_from": "our own calculations"}, {"formula": "GaVO3", "space_group": "C2/c", "share_of_atoms": 0.5, "formation_energy_eV_per_atom": -2.356, "structure_is_from": "our own calculations"}], "energy_above_that_mixture_meV_per_atom": 92}, "structure": {"cell": {"a": 10.838, "b": 8.887, "c": 5.553, "beta": 112.55}, "sites": [["Ga", "8f", 0.2086, 0.0864, 0.1925], ["V", "4e", 0, 0.4018, 0.25], ["Mo", "4e", 0, 0.7623, 0.25], ["O", "8f", 0.1074, 0.2574, 0.1627], ["O", "8f", 0.1066, 0.4184, 0.6642], ["O", "8f", 0.1497, 0.0679, 0.8332]], "relaxed_in": "r²SCAN+U (U = 1 eV on V and 2.7 eV on Mo)", "before_relaxation": {"source": "a calculated one from the Alexandria database", "space_group": "C2/c", "cell": {"a": 10.96, "b": 9.015, "c": 5.698, "beta": 112.67}, "sites": [["Ga", "8f", 0.2082, 0.0858, 0.1939], ["V", "4e", 0, 0.4025, 0.25], ["Mo", "4e", 0, 0.7644, 0.25], ["O", "8f", 0.1057, 0.2561, 0.158], ["O", "8f", 0.1063, 0.4176, 0.662], ["O", "8f", 0.1502, 0.0652, 0.8397]]}}, "notes_on_the_results": {"notes": ["The lowest orders lie so close that the rougher and the final runs rank them differently, so the kind of order isn't decided.", "Through its 4 O, Ga shares an edge with 1 Mo, and corners with 2 Ga (Ga–O–Ga 120°), 3 V and 2 Mo. Through its 6 O, V shares edges with 2 V and 3 Mo, and corners with 6 Ga. Through its 6 O, Mo shares edges with 2 Ga and 3 V, and corners with 4 Ga.", "The formation energy is relative to α-Ga, V's fitted energy, Mo's fitted energy and O₂'s fitted energy.", "In its magnetic order, a distortion strains the crystal by up to 0.4% and shifts atoms by up to 0.03 Å, which is averaged out in the structure that is given.", "Occupations of the d shells' natural orbitals, out of 1 for each spin, with U = 2.7 eV on Mo and 1 eV on V: V, majority 0.99 × 2, 0.27, 0.19, 0.18 and minority 0.22, 0.18, 0.12, 0.06 × 2; Mo, majority 0.98 × 3, 0.29, 0.27 and minority 0.25, 0.23, 0.10 × 3.", "The electrons with a U may settle in several states, and this is the lowest that a search found in this cell."]}, "run_times": {"relaxation_and_ground_state": ["The learned potential PET-OMat, first guess at the structure, which DFT may not use (20 atoms): 12 s on 4 vCPUs (AMD EPYC).", "Our DFT code, r²SCAN+U single point, 11 runs (20 atoms): from 11 s (36 k-points, light settings) to 26 s (36 k-points, spin-polarised, light settings) on 4 vCPUs (AMD EPYC), summing to 3.6 min.", "Our DFT code, r²SCAN+U single point, 27 runs (spin-polarised): from 7 s (20 atoms, 60 k-points, light settings) to 61 s (40 atoms, 96 k-points) on 16 vCPUs (AMD EPYC), summing to 9.5 min.", "Our DFT code, r²SCAN+U search for the lowest filling of the orbitals, 2 runs (spin-polarised, light settings): 30 s (40 atoms, 6 k-points) and 74 s (20 atoms, 12 k-points) on 4 vCPUs (AMD EPYC).", "Our DFT code, r²SCAN+U relaxation, 7 runs (spin-polarised): from 15 s (20 atoms, 36 k-points, 7 steps) to 42 s (40 atoms, 30 k-points, 6 steps) on 16 vCPUs (AMD EPYC), summing to 3.5 min.", "Our DFT code, r²SCAN+U single point with band energies, 2 runs (40 atoms, 96 k-points, spin-polarised): 76 s (bands at 59 k-points) and 2.1 min (bands at 107 k-points) on 16 vCPUs (AMD EPYC).", "Together these used 4.7 vCPU-hours."]}}